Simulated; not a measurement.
{"formula": "Ni3Sb2Te2", "space_group": "C2/m", "property": "Bader charges", "method": {"name": "r²SCAN, with Bader's analysis of the density", "program": "our DFT code", "known_error": "In our tests on over 100 crystals, our DFT code's and VASP's mean charges of an element differed by 0.01 e in the median, and by about 0.3 e at most, in perchlorates, where our DFT code's match a calculation with all the electrons."}, "notes": ["A Bader charge is not an oxidation state: in a salt it's usually smaller, and in an alloy it also counts how the atoms share the space.", "Our own script averages the atoms' charges, and gives any maximum of the density on a bond between two like atoms of a non-metal or metalloid to those atoms.", "Electrons between the atoms, as in an electride, count as an atom's unless the density has a maximum there.", "The values leave out spin–orbit coupling."], "structure": {"cell": {"a": 12.256, "b": 3.952, "c": 6.72, "beta": 122.25}, "sites": [["Ni", "2a", 0, 0, 0], ["Ni", "4i", 0.2565, 0, 0.2686], ["Sb", "4i", 0.3646, 0, 0.025], ["Te", "4i", 0.1218, 0, 0.4633]], "relaxed_in": "r²SCAN", "starting_structure": "a calculated one from the Alexandria database"}, "values": {"mean_charges_e": {"Ni": -0.08, "Sb": 0.19, "Te": -0.07}, "mean_basin_volumes_Å3": {"Ni": 12.9, "Sb": 23.3, "Te": 26.2}}, "ground_state": {"method": "r²SCAN", "program": "our DFT code", "energy_above_hull_meV_per_atom": 61, "magnetic_order": "none"}, "run_times": {"this_property": ["Our DFT code, r²SCAN single point with Bader charges (7 atoms, 675 k-points): 35 s on 16 vCPUs (Intel Xeon)."]}}